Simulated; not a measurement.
{"formula": "Sr3Ga2N4", "space_group": "C2/c", "property": "Seebeck coefficient against doping and temperature", "of": {"carriers": "holes"}, "method": {"name": "Boltzmann equation at a constant relaxation time, on HSE06's bands with spin–orbit coupling, as our own script fitted them to its levels and r²SCAN's", "program": "The DFT code and BoltzTraP2 26.3.1", "known_error": "In our only tests with gaps over 1 eV in r²SCAN, on three oxides and TiCoSb, whose gaps reach 2.2 eV, it fell short of all 14 measured coefficients, typically by a third."}, "notes": ["BoltzTraP2 interpolated the bands from 211 k-points that symmetry leaves distinct, and misses further points near the edges by about 3 meV.", "Each mass is that of one parabolic band with as many holes and the same conductivity or Seebeck coefficient.", "The values without an axis are for grains of all orientations side by side. In so low a symmetry the axes are the conductivity's principal ones, which are found anew at each doping and temperature.", "While one sign of carrier conducts, the coefficient depends on how the relaxation time changes with energy, and not on its length. The second set of values has scattering in proportion to the density of states, which in doped crystals missed measurements by more, nearly always falling short, and sometimes had the wrong sign.", "The highest power factor is sought among the dopings of 10¹⁷ to 10²¹ per cm³ that give the coefficient the carriers' own sign, and leave the Fermi level within 0.5 eV of the gap.", "Doping only moves the Fermi level in the static crystal's bands, which is crude at 10²¹ per cm³. Phonon drag and polarons are left out, and whether the crystal can be so doped or so heated isn't calculated.", "The remaining notes are on the crystal's structure and ground state.", "The gap in r²SCAN is typically 20 to 30% too narrow, by our tests."], "values": {"net_doping_per_cm3": [1e+18, 1e+19, 1e+20, 1e+21], "seebeck_coefficient_microvolt_per_K": {"300 K": [518, 322, 149, 44], "600 K": [628, 431, 242, 98], "900 K": [703, 505, 311, 147]}, "seebeck_coefficient_with_scattering_by_density_of_states_microvolt_per_K": {"300 K": [445, 251, 86, -11], "600 K": [547, 350, 162, 13], "900 K": [614, 416, 221, 50]}, "seebeck_coefficient_by_axis_microvolt_per_K": {"best conducting": {"300 K": [515, 320, 146, 38], "600 K": [620, 422, 232, 82], "900 K": [686, 488, 294, 125]}, "second": {"300 K": [527, 332, 160, 64], "600 K": [656, 459, 271, 130], "900 K": [741, 543, 350, 183]}, "third": {"300 K": [529, 334, 162, 56], "600 K": [653, 456, 268, 138], "900 K": [746, 548, 355, 195]}}, "conductivity_over_relaxation_time_1e18_per_ohm_m_s": {"300 K": [0.033, 0.32, 2.9, 17], "600 K": [0.024, 0.24, 2.2, 15], "900 K": [0.017, 0.17, 1.6, 12]}, "conductivity_over_relaxation_time_by_axis_1e18_per_ohm_m_s": {"best conducting": {"300 K": [0.077, 0.76, 6.7, 36], "600 K": [0.054, 0.53, 4.9, 30], "900 K": [0.036, 0.36, 3.4, 23]}, "second": {"300 K": [0.011, 0.11, 1.0, 8.1], "600 K": [0.009, 0.09, 0.87, 7.3], "900 K": [0.0075, 0.074, 0.73, 6.4]}, "third": {"300 K": [0.011, 0.11, 0.98, 7.1], "600 K": [0.0088, 0.088, 0.85, 6.8], "900 K": [0.0073, 0.073, 0.72, 6.3]}}, "fermi_level_below_the_valence_band_top_eV": {"300 K": [-0.09, -0.03, 0.05, 0.2], "600 K": [-0.25, -0.13, 0.0, 0.17], "900 K": [-0.45, -0.27, -0.09, 0.13]}, "conductivity_mass_in_electron_masses": {"300 K": [0.86, 0.87, 0.97, 1.6], "600 K": [1.2, 1.2, 1.3, 1.9], "900 K": [1.7, 1.7, 1.8, 2.3]}, "seebeck_mass_in_electron_masses": {"300 K": [1.2, 1.2, 1.3, 1.5], "600 K": [1.4, 1.4, 1.5, 1.8], "900 K": [1.7, 1.7, 1.7, 2.0]}, "highest_power_factor_over_relaxation_time_1e10_W_per_m_K2_s": {"300 K": 6.5, "600 K": 16, "900 K": 26}, "doping_at_that_power_factor_per_cm3": {"300 K": 1e+20, "600 K": 4e+20, "900 K": 9e+20}, "seebeck_coefficient_at_that_power_factor_microvolt_per_K": {"300 K": 137, "600 K": 150, "900 K": 154}, "gap_of_these_bands_eV": 2.74}, "structure": {"cell": {"a": 11.239, "b": 8.712, "c": 5.76, "beta": 92.54}, "sites": [["Sr", "4e", 0, 0.1023, 0.25], ["Sr", "8f", 0.121, 0.3637, 0.5571], ["Ga", "8f", 0.2055, 0.1184, 0.9175], ["N", "8f", 0.1245, 0.3171, 0.0195], ["N", "8f", 0.1652, 0.073, 0.5866]], "relaxed_in": "r²SCAN", "starting_structure": "a calculated one from the Alexandria database"}, "ground_state": {"method": "r²SCAN", "program": "dft", "energy_above_hull_meV_per_atom": 12, "magnetic_order": "none"}, "notes_on_the_results": {"notes": ["The bands are r²SCAN's, corrected by a fit to HSE06's own levels at 38 k-points. Near the edges the fit misses a point that is left out of it by about 3 meV, on average.", "The bands have a gap of 2.74 eV, against a gap of 2.15 eV in r²SCAN with spin–orbit coupling.", "Within 0.3 eV of their top, the valence bands have maxima at Γ (one valley) and at Γ (one valley, 0.27 eV lower).", "The remaining notes are on the crystal's structure and ground state.", "The crystal lies 12 meV per atom above another structure of this formula, one from the Materials Project in space group Pnna."]}, "run_times": {"this_property": ["r²SCAN+SOC single point with band energies, 6 runs (18 atoms, 30 k-points): from 16 s (bands at 8 k-points) to 67 s (bands at 62 k-points) on 16 vCPUs, summing to 3.9 min.", "Gaussian-process model of a hybrid's correction to the bands, 3 runs: 2 to 3 s each on 4 vCPUs (AMD EPYC), summing to 7 s.", "HSE06+SOC single point with band energies, 3 runs (18 atoms, 18 k-points, light settings): from 1.7 min to 2.2 min (both of those: bands at 9 k-points) on 32 vCPUs (Intel Xeon), summing to 5.6 min.", "BoltzTraP2, band interpolation and Boltzmann transport (18 atoms, 14 bands, 211 irreducible k-points): 9 s on 4 vCPUs (AMD EPYC).", "BoltzTraP2, band interpolation and search for valleys (18 atoms, 14 bands, 211 irreducible k-points): 4 s on 4 vCPUs (AMD EPYC).", "Together these used 4.1 vCPU-hours."]}}